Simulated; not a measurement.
{"formula": "Rb2MnI2Br4", "space_group": "I4/mmm", "property": "band gap", "method": {"name": "HSE06, without phonons or spin–orbit coupling", "program": "dft", "known_error": "In our tests HSE06 and r²SCAN disagreed on which magnets are half-metals, as on Co₂MnSi and Co₂FeSi, and we have no test of one spin's gap against measurement."}, "notes": ["HSE06 exaggerates a metal's splitting of the spins, and can make a half-metal of one that really has no such gap, or no moments.", "The calculation keeps the crystal's symmetry, so it could miss a gap that needs orbitals or charges to order, or atoms to pair.", "The remaining notes are on the crystal's structure and ground state.", "r²SCAN+U+rVV10 can choose the wrong magnetic order, or give one to a crystal that really has none."], "caution": "The crystal's structure or ground state is in some doubt; see the notes after the results.", "values": {"band_gap_eV": 0.0, "gap_of_one_spin_eV": 3.37, "sizes_of_the_largest_moments_within_atomic_spheres_μB": {"Mn": 3.83, "I": 0.18, "Br": 0.1}}, "structure": {"cell": {"a": 7.757, "c": 9.93}, "sites": [["Rb", "4d", 0, 0.5, 0.25], ["Mn", "2a", 0, 0, 0], ["I", "4e", 0, 0, 0.2787], ["Br", "8h", 0.2281, 0.2281, 0]], "relaxed_in": "r²SCAN+U+rVV10 (U = 1.7 eV on Mn)", "starting_structure": "a calculated one from the Alexandria database"}, "ground_state": {"method": "r²SCAN+U+rVV10", "program": "dft", "energy_above_hull_meV_per_atom": 119, "band_gap_eV": 0.0, "band_gap_with_spin_orbit_eV": 0.0, "magnetic_order": "ferromagnetic", "kind_of_order_is_decided_in_this_method": false}, "notes_on_the_results": {"notes": ["It is a half-metal in HSE06: the minority spin has a gap of 3.37 eV, with the Fermi level about 0.1 eV above the gap's lower edge.", "In r²SCAN+U+rVV10 it isn't a half-metal.", "The remaining notes are on the crystal's structure and ground state.", "The crystal comes out as a metal with its U, which suits insulators: a U favours moments, and an order of charges or orbitals that would open a gap can be missed."]}, "run_times": {"this_property": ["HSE06 single point with band energies (9 atoms, 75 k-points, bands at 7 k-points, spin-polarised): 93 s on 16 vCPUs (Intel Xeon).", "HSE06 single point with band energies (9 atoms, 75 k-points, bands at 7 k-points, spin-polarised): 43 s on 32 vCPUs (Intel Xeon).", "PBEsol+U single point, 2 runs (9 atoms, 2×2×2 k-mesh, spin-polarised): 3 to 4 s each on 4 vCPUs.", "PBEsol+U search for the lowest filling of the orbitals (9 atoms, 2×2×2 k-mesh, spin-polarised, light settings): 8 s on 4 vCPUs (Intel Xeon).", "Together these used 49 vCPU-minutes."]}}